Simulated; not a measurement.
{"formula": "YCuSnS3", "space_group": "Pnma", "property": "Bader charges", "method": {"name": "r²SCAN, with Bader's analysis of the density", "program": "our DFT code", "known_error": "In our tests on over 100 crystals, our DFT code's and VASP's mean charges of an element differed by 0.01 e in the median, and by about 0.3 e at most, in perchlorates, where our DFT code's match a calculation with all the electrons."}, "notes": ["Sites are numbered by element in the order of the structure's list, and are given only where an element's atoms differ by 0.05 e or more.", "A Bader charge is not an oxidation state: in a salt it's usually smaller, and in an alloy it also counts how the atoms share the space.", "Our own script averages the atoms' charges, and gives any maximum of the density on a bond between two like atoms of a non-metal or metalloid to those atoms.", "The values leave out spin–orbit coupling.", "The remaining notes are on the crystal's structure and ground state.", "r²SCAN puts Cu's and Ag's filled d levels too high, so such a compound's gap is typically 0.6 to 1.1 eV too narrow, and can close."], "structure": {"cell": {"a": 7.928, "b": 4.038, "c": 15.492}, "sites": [["Y", "4c", 0.2386, 0.25, 0.0413], ["Cu", "4c", 0.1231, 0.25, 0.3718], ["Sn", "4c", 0.0996, 0.25, 0.7678], ["S", "4c", 0.0198, 0.25, 0.5967], ["S", "4c", 0.1845, 0.25, 0.2198], ["S", "4c", 0.3742, 0.25, 0.4433]], "relaxed_in": "r²SCAN", "starting_structure": "a calculated one from the Open Quantum Materials Database"}, "values": {"mean_charges_e": {"Y": 2.02, "Cu": 0.49, "Sn": 1.1, "S": -1.2}, "charges_of_unlike_sites_e": {"S1": -1.22, "S2": -1.14, "S3": -1.25}, "mean_basin_volumes_Å3": {"Y": 14.9, "Cu": 12.7, "Sn": 21.4, "S": 25.0}}, "ground_state": {"method": "r²SCAN", "program": "our DFT code", "energy_above_hull_meV_per_atom": 58, "magnetic_order": "none"}, "run_times": {"this_property": ["Our DFT code, r²SCAN single point with Bader charges (24 atoms, 80 k-points): 19 s on 16 vCPUs (Intel Xeon)."]}}